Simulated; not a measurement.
{"material": "amorphous SiO₂/largely crystalline HfO₂ with an oxide layer of 50% P and 50% U", "family": "dipole layers between amorphous silica and largely crystalline hafnia", "design": {"dopant": "U", "codopant": "P", "share": 50}, "added_cations_1e14_per_cm2": {"P": 3.63, "U": 3.63}, "method": "Learned potentials made this structure. NEP89 quenched the two films, and PET-MAD relaxed them, and then, with every mass set to 25 u, melted the middle of the stack at 5000 K, held it at 3200 K for 4.5 ps, cooled it to 1400 K in 9 ps and then to 100 K, and relaxed it. r²SCAN at 500 eV (PAW, Γ point, dipole correction) then relaxed it for up to 12 steps, towards 0.12 eV/Å. Atoms tagged 0 stayed where the potentials put them, and those tagged 2 moved as one body. The undoped stacks' and crystalline oxides' values were calculated beforehand in the DFT code, with the same PAW files. A threshold shift is the vacuum step of a blank, which is the same stack with a layer of HfO₂, less this stack's. In trials with P alone, no chain of bonds joined the silica to the hafnia in 3 of 16 cells. The shift of such a cell is that of two separate faces with the oxide between them, and not of a bonded gate stack.", "check_against_measurements": "This method missed its check: for six elements, differences between mean shifts were 0.32 V off, where 0.25 was allowed and predicting no change gives 0.44. That supports a large change's direction, and not its size. The other quantities are unchecked. No measured shift was compared for P. No measured shift was compared for U.", "limits": "There is no silicon channel, gate metal or fixed charge, and the layer was put at the interface by hand. The potentials have no explicit long-range electrostatics. PET-MAD's energies favour large dipoles more than r²SCAN's do, so it probably exaggerates differences between layers. The slab's free faces can set its gap. The melt's height is fixed by an assumed volume for each oxide, which the added thickness mostly repeats.", "note": "This is one small glass. Its step scatters from glass to glass by 0.6 to 1.2 V, depending on the layer, so only the mean of many is a prediction. A state's shares are as the DFT code divides it among the atoms, and another division would give other shares.", "zero_of_the_shifts": "The blank only adds HfO₂ to HfO₂, which should shift nothing, yet its vacuum step lies 0.26 ± 0.05 V from that of the stack with no layer, for an unknown cause. So the zero of these shifts is unsure by about that much, and those from the blank were mostly more negative than the measured ones.", "threshold_shift_of_all_cells_V": {"mean": -0.467, "standard_error": 0.073, "cells": 119, "mean_from_the_stack_with_no_layer": -0.19}, "r2SCAN": {"vacuum_step_hafnia_less_silica_eV": -1.303, "slab_gap_eV": 1.267, "highest_filled_state_shares": {"O": 0.93, "Si": 0.0, "Hf": 0.06, "P": 0.0, "U": 0.01}, "lowest_empty_state_shares": {"O": 0.1, "Si": 0.0, "Hf": 0.0, "P": 0.0, "U": 0.9}, "threshold_shift_V": 0.036, "largest_force_left_eV_per_angstrom": 0.112, "dopants": {"P": {"effective_coordination_number": 3.94, "oxygen_bond_angstrom": 1.535, "share_of_its_oxygens_on_Si": 0.12, "share_of_its_oxygens_on_Hf": 0.62}, "U": {"effective_coordination_number": 5.0, "oxygen_bond_angstrom": 2.045, "share_of_its_oxygens_on_Si": 0.42, "share_of_its_oxygens_on_Hf": 0.32}}, "Si_O_Si_bridges": 41, "oxygens_on_one_Si": 14, "O_O_bonds": 0}, "structure_from_the_learned_potentials": {"cell_angstrom": [10.5, 10.5, 30.0], "elements": "O O Si O O O O O O Si Si O Si Si Si O O O Si O O O Si O O O Si Si O O Si O O O Si O Si O O Si O O O O O Si O Si O Si Si O O Si Si Si O O O O O Si O O O O Si Si O O O O Hf O O Hf Hf O O Hf O O O Hf O O O O O O O O O Hf O O O Hf Hf O O Hf O Hf O O Hf O Hf O Hf O O O Hf O Hf Hf O O O O O Hf Hf O Hf Hf Hf Hf O O O O O O Hf O O O O Hf O O O O O P O O O U O P O O P O O P O U O O U O O O U O O O O O", "tags": "011110111000001011111011111000010110111000100010011000110110111011010101211221211111222112112222112221111222212121111222221121121111112211222222111111111111111111111111111111", "positions_angstrom": [[4.499, 5.243, 7.859], [1.873, 2.511, 9.588], [6.265, 8.417, 18.026], [0.199, 3.468, 12.089], [2.638, 9.379, 12.054], [5.368, 9.921, 7.689], [9.763, 5.505, 13.453], [9.019, 1.585, 11.473], [0.166, 5.685, 10.039], [0.792, 3.009, 8.51], [7.914, 2.068, 6.235], [8.447, 5.785, 8.369], [2.76, 0.124, 5.495], [0.438, 2.083, 5.725], [9.514, 6.643, 9.382], [2.792, 8.955, 5.082], [2.861, 5.228, 9.932], [10.338, 8.039, 8.965], [1.65, 5.977, 10.685], [9.447, 9.557, 14.537], [1.029, 0.025, 9.704], [0.823, 3.657, 5.34], [3.116, 8.512, 10.815], [6.053, 1.148, 9.687], [8.709, 9.738, 9.693], [8.28, 4.131, 11.356], [2.016, 1.159, 10.475], [3.788, 9.513, 7.883], [1.086, 4.467, 7.791], [6.609, 2.054, 5.23], [2.963, 7.455, 5.912], [4.261, 7.575, 11.418], [4.731, 3.863, 5.605], [4.672, 3.346, 9.79], [5.693, 7.063, 10.947], [4.02, 1.155, 5.077], [4.352, 4.859, 9.416], [1.862, 7.558, 10.484], [2.699, 10.156, 17.504], [8.201, 5.135, 6.912], [9.337, 1.757, 5.482], [6.716, 5.608, 6.343], [8.602, 7.22, 10.608], [8.079, 3.522, 6.94], [2.84, 0.066, 7.114], [6.01, 0.874, 8.105], [6.353, 8.286, 10.066], [5.057, 2.26, 5.763], [9.622, 5.495, 6.142], [9.486, 3.113, 11.038], [4.989, 1.992, 10.62], [3.342, 8.028, 7.39], [1.396, 0.926, 5.035], [5.08, 5.308, 6.33], [2.557, 0.154, 13.018], [0.591, 4.677, 13.107], [7.493, 1.018, 7.426], [10.121, 10.154, 19.224], [6.582, 6.682, 12.206], [1.676, 6.366, 5.929], [5.517, 5.74, 10.074], [7.822, 8.69, 10.585], [9.938, 3.066, 9.46], [4.261, 6.503, 5.532], [3.54, 9.316, 9.481], [1.657, 5.569, 12.263], [0.707, 5.04, 6.279], [10.333, 9.409, 9.963], [0.707, 1.94, 7.307], [1.648, 1.187, 12.08], [5.08, 1.998, 7.376], [10.3, 9.387, 11.611], [9.026, 4.786, 23.426], [6.012, 2.198, 20.645], [7.064, 8.365, 19.474], [3.774, 2.199, 24.532], [7.274, 2.2, 24.534], [6.892, 1.893, 16.558], [5.523, 6.148, 24.907], [4.066, 5.785, 17.22], [2.711, 7.107, 16.88], [9.216, 1.063, 17.031], [8.929, 4.95, 21.389], [2.104, 8.347, 18.227], [0.27, 8.922, 23.15], [9.027, 3.344, 24.956], [3.774, 8.922, 23.147], [8.739, 2.116, 20.932], [9.058, 6.836, 17.728], [3.778, 6.2, 22.948], [0.568, 7.594, 19.296], [1.954, 5.267, 21.127], [7.268, 8.92, 23.149], [9.018, 10.034, 23.433], [7.272, 6.202, 22.948], [9.019, 0.9, 24.906], [2.035, 0.152, 21.178], [0.024, 6.183, 20.768], [5.522, 10.038, 23.436], [7.278, 3.672, 23.14], [2.023, 3.341, 24.95], [0.082, 0.957, 20.783], [5.533, 7.005, 17.758], [7.869, 5.383, 12.854], [9.028, 7.501, 20.704], [0.274, 6.202, 22.947], [5.526, 4.788, 23.425], [5.522, 0.903, 24.912], [0.271, 7.445, 24.536], [5.449, 10.282, 21.327], [3.772, 7.446, 24.536], [3.123, 2.892, 20.692], [9.018, 8.59, 24.961], [5.79, 4.914, 21.288], [7.17, 6.68, 20.856], [3.169, 7.698, 19.722], [8.935, 4.805, 17.881], [0.272, 2.198, 24.53], [2.022, 6.146, 24.903], [3.776, 3.67, 23.138], [2.022, 0.899, 24.903], [0.27, 0.951, 22.947], [4.568, 0.756, 16.235], [7.403, 3.599, 20.571], [7.268, 7.446, 24.537], [10.302, 4.142, 16.499], [1.968, 3.865, 19.445], [2.022, 10.033, 23.431], [7.236, 0.543, 20.792], [3.969, 6.232, 20.776], [0.098, 4.894, 19.213], [8.973, 10.152, 21.396], [8.188, 2.924, 18.477], [6.869, 4.056, 14.173], [3.78, 0.951, 22.949], [2.022, 8.589, 24.959], [3.868, 1.117, 20.807], [7.51, 5.272, 19.344], [7.269, 0.952, 22.95], [0.274, 3.671, 23.136], [5.519, 8.593, 24.965], [2.026, 4.785, 23.425], [9.022, 6.148, 24.905], [5.525, 3.346, 24.951], [0.809, 2.272, 19.522], [1.348, 4.19, 14.543], [7.465, 0.6, 18.737], [1.19, 3.704, 16.029], [1.667, 10.279, 14.352], [7.675, 9.315, 12.074], [7.09, 0.844, 13.915], [0.251, 0.28, 15.728], [5.192, 5.257, 15.641], [4.15, 0.217, 17.548], [3.634, 1.079, 10.567], [5.53, 2.276, 12.092], [6.69, 5.134, 15.329], [3.754, 5.039, 19.053], [7.34, 6.348, 14.714], [7.868, 1.614, 17.635], [4.023, 0.532, 13.499], [5.527, 1.847, 14.277], [7.419, 4.682, 16.577], [2.263, 4.272, 17.008], [9.236, 8.586, 18.516], [7.554, 8.876, 17.156], [4.166, 1.144, 18.765], [1.332, 2.179, 16.115], [9.05, 0.109, 12.88], [4.218, 2.987, 14.64], [0.349, 9.079, 16.978], [5.419, 7.448, 21.171], [10.043, 1.419, 14.206], [5.022, 9.479, 17.986]]}, "structure_after_r2SCAN": {"cell_angstrom": [10.5, 10.5, 30.0], "elements": "O O Si O O O O O O Si Si O Si Si Si O O O Si O O O Si O O O Si Si O O Si O O O Si O Si O O Si O O O O O Si O Si O Si Si O O Si Si Si O O O O O Si O O O O Si Si O O O O Hf O O Hf Hf O O Hf O O O Hf O O O O O O O O O Hf O O O Hf Hf O O Hf O Hf O O Hf O Hf O Hf O O O Hf O Hf Hf O O O O O Hf Hf O Hf Hf Hf Hf O O O O O O Hf O O O O Hf O O O O O P O O O U O P O O P O O P O U O O U O O O U O O O O O", "tags": "011110111000001011111011111000010110111000100010011000110110111011010101211221211111222112112222112221111222212121111222221121121111112211222222111111111111111111111111111111", "positions_angstrom": [[4.499, 5.243, 7.859], [1.852, 2.523, 9.597], [6.087, 8.606, 17.738], [0.118, 3.509, 12.023], [2.583, 9.373, 12.036], [5.368, 9.921, 7.689], [9.734, 5.618, 13.326], [8.896, 1.651, 11.374], [0.132, 5.701, 10.004], [0.792, 3.009, 8.51], [7.914, 2.068, 6.235], [8.447, 5.785, 8.369], [2.76, 0.124, 5.495], [0.438, 2.083, 5.725], [9.49, 6.659, 9.353], [2.792, 8.955, 5.082], [2.819, 5.244, 9.865], [10.296, 8.052, 8.918], [1.624, 6.006, 10.614], [9.332, 9.634, 14.337], [0.964, 0.034, 9.662], [0.823, 3.657, 5.34], [3.06, 8.528, 10.781], [6.026, 1.127, 9.689], [8.628, 9.732, 9.561], [8.219, 4.214, 11.249], [1.966, 1.148, 10.437], [3.788, 9.513, 7.883], [1.086, 4.467, 7.791], [6.609, 2.054, 5.23], [2.963, 7.455, 5.912], [4.214, 7.583, 11.335], [4.731, 3.863, 5.605], [4.569, 3.297, 9.701], [5.633, 7.057, 10.851], [4.02, 1.155, 5.077], [4.305, 4.83, 9.393], [1.805, 7.589, 10.432], [2.497, 10.333, 17.234], [8.201, 5.135, 6.912], [9.337, 1.757, 5.482], [6.716, 5.608, 6.343], [8.578, 7.25, 10.582], [8.079, 3.522, 6.94], [2.84, 0.066, 7.114], [6.01, 0.874, 8.105], [6.304, 8.189, 9.86], [5.057, 2.26, 5.763], [9.622, 5.495, 6.142], [9.412, 3.176, 10.964], [4.923, 1.982, 10.553], [3.342, 8.028, 7.39], [1.396, 0.926, 5.035], [5.08, 5.308, 6.33], [2.498, 0.177, 12.96], [0.534, 4.745, 12.996], [7.493, 1.018, 7.426], [10.056, 10.372, 18.967], [6.549, 6.829, 12.121], [1.676, 6.366, 5.929], [5.468, 5.641, 10.141], [7.726, 8.683, 10.438], [9.912, 3.082, 9.412], [4.261, 6.503, 5.532], [3.5, 9.347, 9.468], [1.645, 5.59, 12.182], [0.707, 5.04, 6.279], [10.247, 9.433, 9.884], [0.707, 1.94, 7.307], [1.576, 1.188, 12.028], [5.08, 1.998, 7.376], [10.145, 9.443, 11.539], [8.85, 5.074, 23.185], [5.856, 2.457, 20.363], [6.874, 8.546, 19.184], [3.598, 2.487, 24.291], [7.098, 2.488, 24.293], [6.757, 2.077, 16.353], [5.347, 6.436, 24.666], [3.925, 5.94, 16.97], [2.558, 7.25, 16.644], [9.065, 1.2, 16.8], [8.75, 5.241, 21.149], [1.959, 8.501, 17.977], [0.094, 9.211, 22.909], [8.851, 3.632, 24.715], [3.598, 9.21, 22.906], [8.58, 2.38, 20.712], [8.933, 7.066, 17.504], [3.602, 6.488, 22.707], [0.415, 7.82, 19.065], [1.788, 5.519, 20.89], [7.092, 9.209, 22.908], [8.842, 10.323, 23.192], [7.096, 6.49, 22.707], [8.843, 1.188, 24.665], [1.855, 0.409, 20.953], [-0.135, 6.426, 20.531], [5.346, 10.326, 23.195], [7.102, 3.96, 22.899], [1.847, 3.63, 24.708], [-0.09, 1.202, 20.532], [5.378, 7.19, 17.455], [7.851, 5.52, 12.709], [8.859, 7.755, 20.405], [0.098, 6.491, 22.706], [5.35, 5.076, 23.184], [5.347, 1.191, 24.672], [0.095, 7.733, 24.295], [5.275, 10.545, 21.089], [3.596, 7.734, 24.295], [2.987, 3.143, 20.445], [8.842, 8.878, 24.72], [5.627, 5.181, 21.039], [6.994, 6.915, 20.612], [3.009, 7.933, 19.49], [8.795, 5.033, 17.663], [0.096, 2.487, 24.289], [1.846, 6.434, 24.662], [3.6, 3.958, 22.897], [1.846, 1.188, 24.662], [0.094, 1.239, 22.706], [4.385, 0.983, 16.038], [7.243, 3.844, 20.354], [7.093, 7.734, 24.296], [10.171, 4.296, 16.307], [1.823, 4.106, 19.213], [1.846, 10.322, 23.19], [7.059, 0.806, 20.576], [3.809, 6.469, 20.548], [-0.059, 5.134, 18.988], [8.796, 10.403, 21.127], [8.112, 3.107, 18.233], [6.782, 4.172, 13.984], [3.604, 1.239, 22.708], [1.846, 8.877, 24.718], [3.677, 1.353, 20.584], [7.36, 5.48, 19.096], [7.094, 1.24, 22.709], [0.098, 3.96, 22.895], [5.343, 8.881, 24.724], [1.85, 5.074, 23.184], [8.846, 6.436, 24.664], [5.349, 3.634, 24.71], [0.651, 2.522, 19.295], [1.288, 4.263, 14.412], [7.339, 0.792, 18.522], [1.058, 3.821, 15.892], [1.621, 10.331, 14.306], [7.47, 9.403, 11.874], [7.034, 0.875, 13.783], [0.14, 0.403, 15.579], [5.066, 5.378, 15.401], [3.949, 0.394, 17.319], [3.584, 1.056, 10.548], [5.485, 2.337, 12.003], [6.569, 5.253, 15.129], [3.621, 5.275, 18.821], [7.264, 6.463, 14.561], [7.749, 1.807, 17.423], [3.963, 0.612, 13.397], [5.453, 1.956, 14.136], [7.264, 4.8, 16.394], [2.129, 4.402, 16.862], [9.054, 8.822, 18.316], [7.39, 9.093, 16.901], [3.956, 1.292, 18.548], [1.189, 2.301, 15.996], [8.844, 0.158, 12.739], [4.144, 3.119, 14.404], [0.188, 9.226, 16.735], [5.25, 7.7, 20.91], [9.95, 1.486, 14.087], [4.828, 9.649, 17.699]]}, "run_times": ["melt and quench of 2 cells with the learned potential PET-MAD, 64 runs (174 atoms): 2,369 to 5,615 s each on 4 vCPUs (AMD EPYC, Intel Xeon).", "r²SCAN relaxation, 128 runs (174 atoms): 483 to 8,116 s each on 16 vCPUs (AMD EPYC, Intel Xeon).", "HSE06 single point, 4 runs (174 atoms): 619 to 844 s each on 16 vCPUs (AMD EPYC)."]}